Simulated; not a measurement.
{"formula": "Sc4RuZnGa2", "space_group": "R-3m", "property": "phonon-limited electrical resistivity", "method": {"name": "Harmonic phonons and their coupling to the electrons by linear response in r²SCAN, without spin–orbit coupling, and then the Boltzmann equation, whose result our own script scales to the converged plasma energy", "program": "dft", "known_error": "In our tests it gave 0.35 to 1.6 times the measured resistivities of 37 compounds, and typically 0.85 times."}, "notes": ["The mesh of phonons stands for a supercell 13 Å wide. The electrons' smearing of 0.4 eV, with which the phonons were calculated, can hide a weak charge-density wave. For the sums over the Fermi surface, the phonons and their coupling were interpolated onto a much denser mesh.", "The resistivity that is given without an axis is the inverse of the conductivity's mean over directions, the mean free path is a mean too, and the plasma energy a root mean square.", "In our tests on 20 superconductors, λ in r²SCAN was typically 1.5 times the value inferred from experiment."], "caution": "Some of these results are doubtful; see the notes after them.", "structure": {"cell": {"a": 4.662, "c": 22.783}, "sites": [["Sc", "6c", 0, 0, 0.1222], ["Sc", "6c", 0, 0, 0.373], ["Ru", "3a", 0, 0, 0], ["Zn", "3b", 0, 0, 0.5], ["Ga", "6c", 0, 0, 0.2494]], "relaxed_in": "r²SCAN", "starting_structure": "a calculated one from the Alexandria database"}, "values": {"resistivity_300K_microohm_cm": 38, "resistivity_by_axis_300K_microohm_cm": {"a": 37, "c": 39}, "resistivity_rise_300K_percent_per_K": 0.36, "resistivity_77K_microohm_cm": 6.1, "resistivity_of_8nm_wire_along_best_of_three_axes_300K_microohm_cm": 63, "current_weighted_mean_free_path_300K_nm": 6.2, "drude_lifetime_300K_fs": 15, "electronic_thermal_conductivity_by_wiedemann_franz_300K_W_per_m_K": 19, "plasma_energy_eV": 2.9, "plasma_energy_by_axis_eV": {"a": 3.0, "c": 2.9}, "root_mean_square_fermi_speed_1e6_m_per_s": 0.37, "states_of_both_spins_at_fermi_level_per_eV_per_atom": 0.43, "electron_phonon_coupling_lambda": 0.26, "transport_electron_phonon_coupling": 0.28, "phonon_energy_below_which_half_of_the_transport_coupling_lies_meV": 14, "phonon_energy_below_which_half_of_the_resistivity_at_77K_lies_meV": 12}, "ground_state": {"method": "r²SCAN", "program": "dft", "energy_above_hull_meV_per_atom": 7, "magnetic_order": "none"}, "notes_on_the_results": {"notes": ["In μΩ cm, the resistivity is 1207 times the transport coupling, λ_tr, over the square of the plasma energy in eV, times 0.96 for how fully 300 K excites the phonons, and times 1.00 for the rest: the current favours the states that scatter least, and the bands change within kT of the Fermi level. The rise with temperature and the value at 77 K are by Ziman's formula, which at 77 K lay 10 to 80% above the full Boltzmann equation in our tests.", "The wire is a square one along a, the best of three directions at right angles, whose walls scatter every electron diffusely. Wires in other directions may differ: in our two tests on cubic metals, they gave up to 7% more in NiAl, and about twice as much in ReO₃.", "The mean free path isn't scaled to the converged plasma energy, and its convergence with the mesh for the Fermi surface wasn't checked. With an eighth of the points on the mesh for the Fermi surface, the resistivity comes out within 1%, and the wire's differs by under 1%. The full mesh's density of states is within 3% of the converged one. The phonons' own mesh wasn't refined. At q = (0, 0, 1.5) and q = (0.5, 0, 0.5) in the reciprocal axes of the cell that is given, where a distortion would double the primitive cell, the phonons are merely interpolated, so an instability there could be missed."]}, "run_times": {"this_property": ["r²SCAN single point, 2 runs (8 atoms): 11 s (64 k-points) and 33 s (784 k-points) on 4 vCPUs (Intel Xeon).", "r²SCAN relaxation (8 atoms, 256 k-points, 2 steps): 24 s on 4 vCPUs (Intel Xeon).", "r²SCAN DFPT electron–phonon coupling with its ground state, Boltzmann resistivity and Eliashberg equations (8 atoms, 432 k-points, 16-point q-mesh, 8,192-point fine k- and q-mesh): 13 min on 60 vCPUs (Intel Xeon).", "Together these used 13 vCPU-hours."]}}